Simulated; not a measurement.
{"formula": "FeRhAs", "space_group": "P2_1/m", "property": "plasma frequency and Fermi velocity", "method": {"name": "r²SCAN", "program": "The DFT code and BoltzTraP2 26.3.1", "known_error": "In our tests on 28 metals, its plasma frequencies missed the measured ones by 13% in the median and were mostly too high, most of all in the magnets Fe and FeSn, at 1.7 and 2.6 times the measured."}, "notes": ["BoltzTraP2 interpolated the bands from 2457 irreducible k-points. The sums over the Fermi surface are at 300 K, without spin–orbit coupling. The plasma frequency is Drude's, unscreened. All electrons are taken to have one mean free path λ, which isn't calculated. Correlations that make electrons heavier are left out.", "These are the figures of the magnetic order that is given, and can change much with that order.", "The remaining notes are on the crystal's structure and ground state.", "r²SCAN puts the magnetic metals Cr, Fe and Co too low in energy beside many of their compounds, so one that has been made can seem unstable, most of all where that element is among its competing phases.", "In square sheets of Fe in tetrahedra, r²SCAN gives moments that are too large, and often a gap. Real crystals with such sheets are mostly metals, with smaller moments or, as in FeSe and LiFeAs, no magnetic order.", "r²SCAN can give a metal moments that are too large, or that the real one lacks, and can choose the wrong order."], "caution": "The crystal's structure or ground state is in some doubt; see the notes after the results.", "structure": {"cell": {"a": 3.625, "b": 3.555, "c": 6.409, "beta": 92.28}, "sites": [["Fe", "2e", 0.2228, 0.25, 0.0085], ["Rh", "2e", 0.7591, 0.25, 0.6371], ["As", "2e", 0.7349, 0.25, 0.2644]], "relaxed_in": "r²SCAN", "starting_structure": "a guess, made by putting other elements into another crystal's structure, and relaxing or resizing it with learned potentials"}, "values": {"plasma_frequency_eV": 1.6, "rms_fermi_velocity_1e5_m_per_s": 2.34, "resistivity_times_mean_free_path_1e-16_ohm_m2": 50.2, "lowest_plasma_frequency_eV": 1.45, "highest_plasma_frequency_eV": 1.7, "resistivity_times_mean_free_path_along_best_axis_1e-16_ohm_m2": 47.6, "resistivity_times_mean_free_path_along_worst_axis_1e-16_ohm_m2": 54.5}, "ground_state": {"method": "r²SCAN", "program": "dft", "energy_above_hull_meV_per_atom": 141, "magnetic_order": "antiferromagnetic"}, "notes_on_the_results": {"notes": ["The plasma frequency is 1.70 eV at 16° from [10−1], 1.64 along b and 1.45 at 15° from [101], with a root mean square of 1.60. On their own k-mesh, these sums have 0.25 states per eV and atom at the Fermi level.", "The resistivity times λ is 47.6 × 10⁻¹⁶ Ω m² along b, 49.0 at 8° from [10−1] and 54.5 at 23° from [101], with a harmonic mean of 50.2.", "The remaining notes are on the crystal's structure and ground state.", "The crystal's relaxation began in space group P4/nmm with 6 atoms in the primitive cell, and didn't keep that symmetry.", "Learned potentials relaxed some other structures of this formula and put them higher, and DFT didn't calculate them, so one may still be lower.", "Against the structure on which the magnetic orders were first compared, the lowest one's relaxation strains the crystal by up to 2.7% and shifts atoms by up to 0.11 Å."]}, "run_times": {"this_property": ["r²SCAN single point with band energies, 11 runs (12 atoms, 540 k-points, spin-polarised): from 29 s (bands at 130 k-points) to 53 s (bands at 320 k-points) on 16 vCPUs (AMD EPYC), summing to 7.3 min.", "BoltzTraP2, band interpolation and Boltzmann transport, 4 runs (12 atoms, 10 bands): from 3 s (130 irreducible k-points) to 26 s (2,457 irreducible k-points) on 4 vCPUs (AMD EPYC), summing to 40 s.", "Together these used 2.0 vCPU-hours."]}}